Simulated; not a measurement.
{"series": "Selective deposition: each precursor, with no inhibitor, on two surfaces. The first is bare Mo(110), and the second is β-Si₃N₄(0001) with 6.0 OH and 6.0 NH per nm²", "what_changes": "the precursor", "about": "These values are gathered from the members' own records, and the series may have further members that aren't given here. A pair of members is compared in the methods that have both. The methods disagree on it if two put it in opposite orders, each by more than any stated margin, and it's otherwise too close to tell if one is within that margin. Signs are counted likewise. A percentage is null where the mean size is within the margin. Agreement between methods doesn't show that they're right.", "quantities": [{"quantity": "log₁₀ of the precursor's uptake on the first surface over that on the second, at 250 °C", "methods_and_checks": ["Plane-wave PAW DFT, on periodic slabs. Learned potentials quenched any glass and proposed the poses and paths, and r²SCAN+rVV10 refined the lowest, so it gives the structures, bond lengths and charges. The other functionals' energies are single points on those structures, with hybrids only where the slab has a gap. A lower pose or path may exist, and only a few sorts of first reaction were searched. Rates are by transition-state theory, with the precursor at 10 Pa, and some vibrations only estimated. They can't exceed the collisions, so methods that reach that limit agree whatever their barriers. The precursor's uptake is how often an empty site gains it for at least a second. Where the bound molecule stays that long, every collision is assumed to count, less any that a calculated saddle before that state turns back. Otherwise it's the collisions times the chance of its likeliest reaction that leaves its central atom there. It has a range where a product can fall back or carry that atom off, or where the whole molecule, if it ignored its neighbours, would fill most sites but leaves within a second, as the further step that uses that state up takes a second or no time. Where r²SCAN+rVV10 has a by-product leave within that second, its calculated exit is the further step, and gives no range. A method that gives a member such a range has no value for it, so the tallies leave it out, and can overstate the agreement. An H that splits off on a metal is assumed not to return. rev-vdW-DF2 and optB88-vdW are close kin, so their agreement shows little. A star marks what is bound to the surface, and ·H a molecule or ligand that has taken up a hydrogen. This method's transition states missed our check against measurements: r²SCAN+rVV10 put 18 of 19, mostly of small molecules on silicon and metals, lower against the gas than experiments do, and was off by 0.38 eV on average (76% of their mean size, or 3.7 decades in a rate at 250 °C), and rev-vdW-DF2 by 0.30 eV (59%). A second check judged r²SCAN+rVV10's mean errors by pass marks that we fixed beforehand. Its measurements are mostly of small molecules, and its desorptions mostly of weakly bound ones, near 200 K. The 55 free-energy barriers to desorption from metals were 22% off, mostly too high, which passes, but is no better than guessing one value for all (rev-vdW-DF2 was 30% off, mostly too low, and misses). Without Au and Ag r²SCAN+rVV10's error is 32%, which would miss. The 31 on bare oxides and graphite were 18% off, which passes (rev-vdW-DF2 was 29% off, and misses). The 20 prefactors of desorption were 1.5 decades off, mostly too high, which only just passes, but is no better than guessing one value for all. The 16 free-energy barriers to a first reaction on metals were 26% off, mostly too low, which misses (rev-vdW-DF2 was 26% off, mostly too low, and misses). The 14 free-energy barriers to a layer's decomposition on metals were 51% off, mostly too high, which misses, and is no better than guessing one value for all (rev-vdW-DF2 was 50% off, and misses). The worst was four times too high, in a perfect layer that left its fragments no free site, and 3 more layers gave no value. The 10 chances that a precursor reacts at a collision were 4.2 decades off, too high in 8, which misses, and is no better than guessing one value for all (rev-vdW-DF2 was 4.0 decades off, too high in 8, and misses). About half of those references are our estimates from the dose that saturates a face, whereas the calculation is for its best site. The 12 chances that H₂ or CH₄ reacts at a collision with a metal were 1.6 decades off, too high in 12, which passes (rev-vdW-DF2 was 1.0 decades off, too high in 10, and passes). The 43 full layers' densities were 27% off, which misses. On metals the outcome was right for 42 of 43 molecules that react on heating, and 18 of 27 that leave whole, which misses. Another 5 of its slowest cases hadn't ended. No rate was checked for a precursor of Mo, Ru or Hf, on a native oxide, or for any precursor on a layer. Such calculations failed our test of whether they predict a measured selectivity. A kinetic rule, which we fixed beforehand, turned their energies into a call of growth on one surface, on the other, or with no selectivity. It was right for 22 of 50 published cases (44%), where always saying “no selectivity” is right for 25. Of the 25 selective cases it got 6 and had 3 backwards, and it called 9 of the other 25 selective. Where all the functionals agreed it was right for 19 of 38. On 24 further cases it got 11, as does that same guess. This tests the slabs, the energies and that rule together, and says nothing of any one energy's accuracy. The simpler comparisons of rates that are given here weren't tested themselves, and neither they nor the methods' agreement should be read as a forecast of whether or where a film grows. Each surface is one small, ideal patch, which is taken to stay as it is. A rate is that of the most reactive site that was found, however scarce, so a face with few such sites can seem as reactive as one with many. Steps, grain boundaries, dirt, later reactions, the precursor's decomposition in the gas and the growth of nuclei are left out, so a ratio of first steps' rates isn't a film's selectivity."], "members": [{"member": "Mo(CO)₆ [hexacarbonylmolybdenum]", "note": "By r²SCAN+rVV10, on Mo(110) the precursor binds by 5.4 eV and stays, and is assumed to be taken up at every collision, which is an upper limit, as any barrier on its way in is left out. On Mo(110) its bound state already has a bond far longer than in the gas, and so is partly reacted. On hydroxylated Si₃N₄ the precursor is taken up by reacting (Mo(CO)₆ → Mo(CO)₅* + CO), at about 10^-9 s⁻¹. Its calculated uptake is at least tenfold faster on Mo(110) by all 3 methods. Its binding on Mo(110) has these doubts. The bound molecule has a bond far longer than in the gas (Mo–C, by 22%), so it's only loosely called whole.", "r²SCAN+rVV10": 13.1, "rev-vdW-DF2": 14.6, "optB88-vdW": 12.0}, {"member": "Mo(MeCp)(CO)₂(NO) [dicarbonyl(methylcyclopentadienyl)(nitrosyl)molybdenum]", "note": "By r²SCAN+rVV10, on Mo(110) the precursor binds by 6.8 eV and stays, and is assumed to be taken up at every collision, which is an upper limit, as any barrier on its way in is left out. On Mo(110) its bound state already has a bond far longer than in the gas, and so is partly reacted. On hydroxylated Si₃N₄ the precursor is taken up by reacting (O–H* + Mo(MeCp)(CO)₂(NO) → O–Mo(CO)₂(NO)* + MeCpH), at about 10^-9 s⁻¹. On hydroxylated Si₃N₄ part of that reaction's way has no calculated top, so the rate may be too high. Its calculated uptake is at least tenfold faster on Mo(110) by all 3 methods. Its binding on Mo(110) has these doubts. The bound molecule has a bond far longer than in the gas (N–O, by 24%), so it's only loosely called whole. Its binding on hydroxylated Si₃N₄ has these doubts. D3's coefficients for Mo switch near these structures, by a step of about 0.09 eV for each such atom, so HSE06-D3(BJ)'s values are less sure. Its reaction on hydroxylated Si₃N₄ has these doubts. Its saddle is DFT's version of a proposed path's top, and wasn't joined to the reactants and the product, so a higher one may lie on the way.", "r²SCAN+rVV10": 12.8, "rev-vdW-DF2": 14.4, "optB88-vdW": 11.5}, {"member": "Mo(NtBu)₂(NMe₂)₂ [bis(tert-butylimido)bis(dimethylamido)molybdenum]", "note": "By r²SCAN+rVV10, on Mo(110) the precursor binds by 5.3 eV and stays, and is assumed to be taken up at every collision, which is an upper limit, as any barrier on its way in is left out. On hydroxylated Si₃N₄ the precursor is taken up by reacting (O–H* + Mo(NtBu)₂(NMe₂)₂ → O–Mo(NtBu)₂(NMe₂)* + HNMe₂), at about 10^4 s⁻¹. Its calculated uptake is within tenfold on the two by all 3 methods. It's over 1 s⁻¹ on both by all 3 methods. Its reaction on hydroxylated Si₃N₄ has these doubts. Another proposed path, which might be lower, came to nothing in DFT. Its saddle is very loose, or another motion's.", "r²SCAN+rVV10": 0.3, "rev-vdW-DF2": 0.9, "optB88-vdW": 0.0}, {"member": "Mo(cht)(CO)₃ [tricarbonyl(cycloheptatriene)molybdenum]", "note": "By r²SCAN+rVV10, on Mo(110) the precursor binds by 5.9 eV and stays, and is assumed to be taken up at every collision, which is an upper limit, as any barrier on its way in is left out. On Mo(110) its bound state already has a bond far longer than in the gas, and so is partly reacted. On hydroxylated Si₃N₄ the precursor is taken up by reacting (Mo(cht)(CO)₃ → Mo(cht)(CO)₂* + CO), at about 10^-8 s⁻¹, or at about 10^-7 s⁻¹ if the product of another path (O–H* + Mo(cht)(CO)₃ → O–Mo(CO)₃(cht·H)*), which can fall back, is used up at once. On hydroxylated Si₃N₄ part of that reaction's way has no calculated top, so the rate may be too high. Its calculated uptake is at least tenfold faster on Mo(110) by all 3 methods. Its binding on Mo(110) has these doubts. The bound molecule has a bond far longer than in the gas (Mo–C, by 48%), so it's only loosely called whole. Its binding, and the barriers that count from it, are those of a molecule that has already opened or partly come apart. Its binding on hydroxylated Si₃N₄ has these doubts. D3's coefficients for Mo switch near these structures, by a step of about 0.11 eV for each such atom, so HSE06-D3(BJ)'s values are less sure. The loss of its triene wasn't among the sorts that were searched, and might be faster than any that is given. Its reaction on hydroxylated Si₃N₄ has these doubts. "}, {"member": "MoCl₅ [molybdenum pentachloride]", "note": "By r²SCAN+rVV10, on Mo(110) the precursor binds by 6.8 eV and stays, and is assumed to be taken up at every collision, which is an upper limit, as any barrier on its way in is left out. On hydroxylated Si₃N₄ the precursor is taken up by reacting (O–H* + MoCl₅ → O–MoCl₄* + HCl), at very roughly 10^4 s⁻¹. On hydroxylated Si₃N₄ that uptake is an empty site's, but most sites hold the whole molecule, and so react at about 10^2 s⁻¹. On hydroxylated Si₃N₄ the top is approximate, so the rate is rough. Its calculated uptake is within tenfold on the two by r²SCAN+rVV10 and optB88-vdW, but at least tenfold faster on Mo(110) by rev-vdW-DF2. It's over 1 s⁻¹ on both by all 3 methods. Its binding on Mo(110) has these doubts. The search for poses also met a reacted state (MoCl₅ → MoCl₃* + Cl* + Cl*) at about -7.7 eV in r²SCAN+rVV10, below the bound molecule and every product on the surface that is given. No path to it is given, so the molecule may be held more firmly than these values and rates suggest. Its binding on hydroxylated Si₃N₄ has these doubts. 2 of the face's protons moved to, or well towards, another atom under the bound molecule. The binding includes that, and no barrier to it was searched for. Its reaction on hydroxylated Si₃N₄ has these doubts. Its top is the highest structure on the lowest way through all that DFT's search calculated, and may be no true saddle.", "r²SCAN+rVV10": 0.6, "rev-vdW-DF2": 1.7, "optB88-vdW": 0.2}, {"member": "MoCp₂H₂ [bis(cyclopentadienyl)dihydridomolybdenum]", "note": "By r²SCAN+rVV10, on Mo(110) the precursor binds by 3.6 eV and stays, and is assumed to be taken up at every collision, which is an upper limit, as any barrier on its way in is left out. On Mo(110) its bound state already has a bond far longer than in the gas, and so is partly reacted. On hydroxylated Si₃N₄ the precursor is taken up by reacting (O–H* + MoCp₂H₂ → O–MoH(C₅H₅)₂* + H₂), at about 10^-9 s⁻¹. Its calculated uptake is at least tenfold faster on Mo(110) by all 3 methods. Its binding on Mo(110) has these doubts. The bound molecule has a bond far longer than in the gas (Mo–C, by 85%), so it's only loosely called whole. Its binding, and the barriers that count from it, are those of a molecule that has already opened or partly come apart.", "r²SCAN+rVV10": 12.9, "rev-vdW-DF2": 12.3, "optB88-vdW": 9.9}, {"member": "MoO₂(acac)₂ [bis(acetylacetonato)dioxomolybdenum]", "note": "By r²SCAN+rVV10, on Mo(110) the precursor binds by 6.3 eV and stays, and is assumed to be taken up at every collision, which is an upper limit, as any barrier on its way in is left out. On Mo(110) its bound state already has a bond far longer than in the gas, and so is partly reacted. On hydroxylated Si₃N₄ the precursor is taken up by reacting (O–H* + MoO₂(acac)₂ → O–MoO₂(acac)* + Hacac), at about 10^3 s⁻¹. Its calculated uptake is at least tenfold faster on Mo(110) by r²SCAN+rVV10 and rev-vdW-DF2, but within tenfold on the two by optB88-vdW. It's over 1 s⁻¹ on both by all 3 methods. Its binding on Mo(110) has these doubts. The bound molecule has a bond far longer than in the gas (Mo–O, by 22%), so it's only loosely called whole. One of its paths starts from a minimum at about -6.7 eV in r²SCAN+rVV10, which lies below the bound molecule but wasn't counted as whole. A molecule that settles there is held more firmly, and may face higher barriers, than is given. Its binding on hydroxylated Si₃N₄ has these doubts. D3's coefficients for Mo switch near these structures, by a step of about 0.10 eV for each such atom, so HSE06-D3(BJ)'s values are less sure.", "r²SCAN+rVV10": 1.1, "rev-vdW-DF2": 3.0, "optB88-vdW": 0.0}, {"member": "MoO₂Br₂ [dibromodioxomolybdenum]", "note": "By r²SCAN+rVV10, on Mo(110) the precursor binds by 5.7 eV and stays, and is assumed to be taken up at every collision, which is an upper limit, as any barrier on its way in is left out. On Mo(110) its bound state already has a bond far longer than in the gas, and so is partly reacted. On hydroxylated Si₃N₄ the precursor is taken up by reacting (O–H* + MoO₂Br₂ → O–MoO₂Br* + HBr), at about 10^-2 s⁻¹. Its calculated uptake is at least tenfold faster on Mo(110) by all 3 methods. Its binding on Mo(110) has these doubts. The bound molecule has a bond far longer than in the gas (Mo–O, by 23%), so it's only loosely called whole.", "r²SCAN+rVV10": 5.9, "rev-vdW-DF2": 7.4, "optB88-vdW": 5.6}]}, {"quantity": "the precursor's binding energy on the first clean surface less that on the second, in eV, which is negative where the first binds it more strongly"}]}